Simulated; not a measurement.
{"material": "amorphous Si₇₇Zr₁₂Ti₁₁ oxide", "family": "silicate glasses and oxynitrides", "design": {"base": "Si", "second": "Zr", "second_percent": 12, "third": "Ti", "third_percent": 11, "fourth": null, "fourth_percent": 0, "nitrogen": 0}, "nominal_atomic_percent": {"O": 66.67, "Si": 25.67, "Ti": 3.67, "Zr": 4.0}, "method": "One cell of this glass, which learned potentials quenched from the melt and DFT then relaxed. One cell's values scatter about the glass's. Springs kept the hot anions from pairing. So fast a quench leaves more disorder than a real glass has, and the composition may really crystallise or unmix. VASP then calculated the cells in r²SCAN+rVV10 at one k-point, without spin. A cell counts as relaxed if no force is over 0.15 eV/Å. A learned potential proposes how the ions follow a strain or a field, and directions in which it slides are pinned. That can leave one cell's modulus a fifth too high. The moduli are Voigt's averages, an upper bound. Neighbours are counted within 1.32 times the cation's usual distance to its three nearest anions, and their means are over the cations. The mean bond length averages each kind of bond's median. The formation energy is from the elements' crystals and molecules, whose runs had their own cutoff and k-meshes, with no correction. The electrons' responses are plain r²SCAN's. The spectrum is of independent electrons on a finer mesh, with the empty bands raised by HSE06's shift. Tauc's line is fitted where α is 30,000 to 100,000 per cm, and no gap is given where it ends well below the cells' lowest transitions. The index is at 633 nm, from ε∞ in a finite field, with that spectrum's dispersion.", "check_against_measurements": {"summary": "Against measurements on dense films and bulk glasses of oxides and oxynitrides, this method's mean error, and its root-mean-square error in a change, were: density 1% low and 5% (45 cases); Young's modulus 18% low and 21% (29 cases); index 1% high and 3% (34 cases); dielectric constant κ 3% low and 37% (76 cases); Tauc gap 13% low and 23% (31 cases, and 1 with no value). Over amorphous materials of all sorts, they were 1% high and 2% for 50 bond lengths, and 1% high and 13% for 53 coordination numbers. No formation energy or thermal conductivity was compared.", "properties": {"density": {"bar": "met", "least_change_taken_as_resolved": "12%"}, "Young's modulus": {"bar": "missed, with an error in a change of 21% (23% among films), against a bar of 11% and 64% for predicting no change", "least_change_taken_as_resolved": "26%"}, "refractive index": {"bar": "missed, with an error in a change of 4.1% among films, against a bar of 3.5% and 19% for predicting no change", "least_change_taken_as_resolved": "7%"}, "dielectric constant κ": {"bar": "missed, with an error in a change of 37% (45% among films), against a bar of 15% and 90% for predicting no change", "least_change_taken_as_resolved": "45%"}, "Tauc gap": {"bar": "missed, with an error in a change of 23%, against a bar of 9% and 39% for predicting no change", "least_change_taken_as_resolved": "26%"}, "mean bond length": {"bar": "missed, with an error in a change of 2.7% among films, against a bar of 2% and 22% for predicting no change", "least_change_taken_as_resolved": "4%"}, "mean coordination number": {"bar": "missed, with an error in a change of 13% (15% among films), against a bar of 10% and 69% for predicting no change", "least_change_taken_as_resolved": "17%"}}}, "atoms_in_the_cell": {"O": 66, "Si": 26, "Ti": 3, "Zr": 4}, "density_g_per_cm3": 2.803, "youngs_modulus_gpa": 99.837, "mean_coordination": 4.333, "mean_bond_length_angstrom": 1.733, "formation_energy_ev_per_atom": -3.063, "bulk_modulus_gpa": 68.873, "shear_modulus_gpa": 39.668, "failures": [], "structure_from_the_learned_potential": {"cubic_cell_side_angstrom": 11.095, "positions_angstrom": {"O": [[1.872, 6.41, 1.519], [6.061, 4.297, 2.278], [4.554, 10.062, 9.048], [1.812, 1.191, 9.499], [2.078, 6.615, 7.458], [4.862, 1.777, 2.203], [5.535, 0.344, 4.307], [0.933, 8.316, 3.542], [5.868, 2.908, 4.367], [1.037, 1.991, 5.03], [9.214, 6.912, 3.32], [5.979, 6.802, 2.45], [1.984, 6.044, 4.186], [4.295, 6.656, 5.257], [8.048, 2.771, 2.86], [3.474, 5.636, 10.594], [9.477, 9.084, 7.317], [1.659, 10.775, 3.948], [7.491, 10.317, 5.767], [1.459, 4.391, 6.045], [5.109, 5.27, 8.584], [9.935, 9.773, 1.885], [3.392, 1.81, 4.42], [3.053, 0.779, 7.219], [1.217, 6.677, 10.107], [6.429, 8.592, 7.719], [6.966, 9.153, 10.141], [10.165, 10.027, 4.388], [10.208, 2.907, 1.11], [9.631, 9.469, 10.462], [9.443, 4.492, 10.113], [3.457, 1.856, 0.028], [8.161, 2.145, 10.93], [10.394, 3.534, 3.688], [0.334, 0.198, 0.37], [6.367, 3.931, 6.715], [9.946, 1.055, 2.935], [3.637, 4.054, 1.517], [9.971, 5.522, 5.465], [7.967, 7.3, 5.552], [8.231, 5.312, 7.926], [6.036, 5.806, 11.052], [10.996, 0.003, 8.039], [0.792, 9.406, 6.084], [10.451, 6.58, 0.983], [1.729, 1.789, 2.334], [5.917, 8.946, 4.254], [3.854, 4.308, 6.333], [10.68, 6.058, 8.302], [0.633, 8.563, 8.495], [8.987, 3.114, 6.663], [1.409, 4.019, 0.187], [7.32, 3.085, 8.835], [8.127, 5.472, 1.444], [0.826, 8.744, 0.58], [4.854, 7.632, 9.633], [8.712, 7.107, 9.731], [7.629, 4.978, 4.334], [0.709, 2.499, 7.487], [4.246, 2.786, 8.157], [10.621, 2.145, 9.805], [3.464, 7.948, 2.938], [5.912, 1.032, 9.643], [5.723, 3.126, 11.087], [7.8, 10.582, 3.207], [8.223, 7.99, 1.032]], "Si": [[9.525, 2.985, 10.702], [2.608, 4.943, 0.643], [2.056, 7.225, 3.137], [9.639, 2.608, 2.647], [6.745, 2.289, 10.112], [7.792, 3.812, 7.474], [0.743, 7.159, 0.448], [4.885, 6.078, 9.955], [6.955, 3.762, 3.518], [9.277, 5.748, 9.061], [0.639, 9.628, 4.488], [8.349, 8.457, 10.574], [6.696, 10.344, 4.368], [11.011, 9.578, 7.461], [10.737, 9.885, 0.497], [6.503, 5.631, 1.478], [0.449, 1.397, 8.63], [4.974, 4.085, 7.508], [0.913, 6.97, 8.523], [5.683, 8.928, 9.127], [9.03, 6.777, 1.736], [9.403, 10.65, 3.104], [4.933, 1.723, 3.806], [4.483, 2.735, 0.96], [1.859, 1.288, 3.838], [8.727, 6.153, 4.692]], "Ti": [[7.845, 8.755, 6.618], [4.999, 7.49, 3.83], [2.696, 5.79, 5.908]], "Zr": [[10.704, 3.664, 5.663], [2.577, 2.508, 6.487], [1.343, 1.934, 0.376], [3.946, 0.867, 9.047]]}}, "structure_relaxed_by_dft": {"cubic_cell_side_angstrom": 11.078, "positions_angstrom": {"O": [[1.879, 6.393, 1.516], [6.054, 4.286, 2.262], [4.524, 10.044, 9.034], [1.795, 1.199, 9.483], [2.098, 6.601, 7.454], [4.86, 1.764, 2.204], [5.532, 0.36, 4.335], [0.936, 8.292, 3.543], [5.846, 2.924, 4.363], [1.029, 1.996, 5.024], [9.212, 6.904, 3.317], [5.981, 6.788, 2.441], [1.987, 6.002, 4.163], [4.29, 6.657, 5.243], [8.036, 2.765, 2.859], [3.485, 5.604, 10.589], [9.46, 9.053, 7.318], [1.655, 10.756, 3.95], [7.488, 10.307, 5.772], [1.462, 4.394, 6.052], [5.101, 5.272, 8.556], [9.922, 9.752, 1.885], [3.383, 1.803, 4.42], [3.042, 0.779, 7.206], [1.237, 6.657, 10.094], [6.401, 8.567, 7.705], [6.947, 9.142, 10.122], [10.148, 10.013, 4.388], [10.193, 2.905, 1.104], [9.614, 9.456, 10.441], [9.422, 4.492, 10.099], [3.443, 1.845, 0.032], [8.14, 2.135, 10.922], [10.385, 3.552, 3.676], [0.318, 0.209, 0.359], [6.359, 3.908, 6.7], [9.944, 1.058, 2.93], [3.617, 4.036, 1.535], [9.961, 5.527, 5.476], [7.941, 7.3, 5.532], [8.217, 5.306, 7.901], [6.05, 5.791, 11.019], [10.969, 0.0, 8.02], [0.793, 9.372, 6.083], [10.447, 6.575, 0.979], [1.724, 1.792, 2.333], [5.909, 8.941, 4.245], [3.859, 4.302, 6.295], [10.674, 6.042, 8.289], [0.638, 8.547, 8.499], [8.98, 3.1, 6.653], [1.396, 4.015, 0.175], [7.315, 3.087, 8.83], [8.132, 5.452, 1.441], [0.834, 8.737, 0.576], [4.832, 7.622, 9.632], [8.694, 7.099, 9.705], [7.622, 4.976, 4.328], [0.704, 2.504, 7.47], [4.222, 2.795, 8.148], [10.58, 2.142, 9.772], [3.468, 7.929, 2.917], [5.901, 1.027, 9.608], [5.703, 3.12, 11.065], [7.787, 10.58, 3.204], [8.207, 7.974, 1.027]], "Si": [[9.5, 2.983, 10.683], [2.597, 4.931, 0.65], [2.062, 7.202, 3.134], [9.631, 2.612, 2.644], [6.73, 2.283, 10.095], [7.784, 3.801, 7.461], [0.757, 7.151, 0.445], [4.883, 6.065, 9.938], [6.946, 3.763, 3.512], [9.263, 5.741, 9.04], [0.638, 9.603, 4.489], [8.331, 8.445, 10.553], [6.69, 10.336, 4.371], [10.995, 9.553, 7.458], [10.719, 9.871, 0.495], [6.507, 5.618, 1.466], [0.433, 1.399, 8.608], [4.967, 4.081, 7.488], [0.925, 6.953, 8.512], [5.66, 8.913, 9.115], [9.026, 6.768, 1.733], [9.392, 10.638, 3.1], [4.925, 1.727, 3.809], [4.47, 2.725, 0.965], [1.853, 1.285, 3.836], [8.719, 6.152, 4.688]], "Ti": [[7.827, 8.74, 6.617], [4.998, 7.479, 3.818], [2.7, 5.784, 5.895]], "Zr": [[10.691, 3.666, 5.655], [2.576, 2.516, 6.478], [1.334, 1.939, 0.377], [3.924, 0.86, 9.04]]}}, "run_times": ["melt and quench on the learned potential PET-MAD-S 1.6 (with VASP's single points, to correct its pressure), 6 runs (99 to 102 atoms): 5,128 to 7,530 s each on 4 vCPUs (AMD EPYC).", "r²SCAN+rVV10 relaxation in VASP, 6 runs (99 to 102 atoms): 432 to 2,558 s each on 16 vCPUs (AMD EPYC, Intel Xeon).", "r²SCAN response to a field in VASP, 4 runs (99 to 102 atoms): 1,857 to 4,649 s each on 16 vCPUs (AMD EPYC).", "r²SCAN+rVV10 force constants in VASP, 4 runs (99 to 102 atoms): 584 to 766 s each on 16 vCPUs (AMD EPYC, Intel Xeon).", "r²SCAN+rVV10 elastic constants in VASP, 6 runs (99 to 102 atoms): 681 to 1,827 s each on 16 vCPUs (AMD EPYC).", "HSE06 levels in VASP, 4 runs (99 to 102 atoms): 85 to 255 s each on 16 vCPUs (AMD EPYC, Intel Xeon).", "r²SCAN optical spectrum in VASP, 4 runs (99 to 102 atoms): 551 to 1,025 s each on 16 vCPUs (AMD EPYC, Intel Xeon).", "r²SCAN response to a field in VASP (again, by damped steps, as the Born charges had missed their sum rule), 2 runs (99 atoms): 3,027 to 3,249 s each on 16 vCPUs (AMD EPYC)."]}